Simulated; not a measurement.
{"material": "amorphous SiO₂/largely crystalline HfO₂ with an oxide layer of 75% Ga and 25% Ti", "family": "dipole layers between amorphous silica and largely crystalline hafnia", "design": {"dopant": "Ga", "codopant": "Ti", "share": 25}, "added_cations_1e14_per_cm2": {"Ga": 5.44, "Ti": 1.81}, "method": "Learned potentials made this structure. NEP89 quenched the two films, and PET-MAD relaxed them, and then, with every mass set to 25 u, melted the middle of the stack at 5000 K, held it at 3200 K for 4.5 ps, cooled it to 1400 K in 9 ps and then to 100 K, and relaxed it. r²SCAN at 500 eV (PAW, Γ point, dipole correction) then relaxed it for up to 12 steps, towards 0.12 eV/Å. Atoms tagged 0 stayed where the potentials put them, and those tagged 2 moved as one body. The undoped stacks' and crystalline oxides' values were calculated beforehand in the DFT code, with the same PAW files. A threshold shift is the vacuum step of a blank, which is the same stack with a layer of HfO₂, less this stack's.", "check_against_measurements": "This method missed its check: for six elements, differences between mean shifts were 0.32 V off, where 0.25 was allowed and predicting no change gives 0.44. That supports a large change's direction, and not its size. The other quantities are unchecked. No measured shift was compared for Ga. Measured with Ti alone, in other stacks: about +0.25 V for 1 nm of its oxide (Maeng et al., Applied Physics Letters 96, 082905, 2010).", "limits": "There is no silicon channel, gate metal or fixed charge, and the layer was put at the interface by hand. The potentials have no explicit long-range electrostatics. PET-MAD's energies favour large dipoles more than r²SCAN's do, so it probably exaggerates differences between layers. The slab's free faces can set its gap. The melt's height is fixed by an assumed volume for each oxide, which the added thickness mostly repeats.", "note": "This is one small glass. Its step scatters from glass to glass by 0.6 to 1.2 V, depending on the layer, so only the mean of many is a prediction. A state's shares are as the DFT code divides it among the atoms, and another division would give other shares.", "zero_of_the_shifts": "The blank only adds HfO₂ to HfO₂, which should shift nothing, yet its vacuum step lies 0.26 ± 0.05 V from that of the stack with no layer, for an unknown cause. So the zero of these shifts is unsure by about that much, and those from the blank were mostly more negative than the measured ones.", "threshold_shift_of_all_cells_V": {"mean": 0.077, "standard_error": 0.066, "cells": 128, "mean_from_the_stack_with_no_layer": 0.342}, "r2SCAN": {"vacuum_step_hafnia_less_silica_eV": -2.425, "slab_gap_eV": 3.779, "highest_filled_state_shares": {"O": 0.95, "Si": 0.03, "Hf": 0.0, "Ti": 0.01, "Ga": 0.01}, "lowest_empty_state_shares": {"O": 0.38, "Si": 0.0, "Hf": 0.62, "Ti": 0.0, "Ga": 0.0}, "threshold_shift_V": 0.497, "largest_force_left_eV_per_angstrom": 0.117, "dopants": {"Ga": {"effective_coordination_number": 4.27, "oxygen_bond_angstrom": 1.879, "share_of_its_oxygens_on_Si": 0.33, "share_of_its_oxygens_on_Hf": 0.54}, "Ti": {"effective_coordination_number": 3.91, "oxygen_bond_angstrom": 1.84, "share_of_its_oxygens_on_Si": 0.22, "share_of_its_oxygens_on_Hf": 0.33}}, "Si_O_Si_bridges": 42, "oxygens_on_one_Si": 12, "O_O_bonds": 0}, "structure_from_the_learned_potentials": {"cell_angstrom": [10.5, 10.5, 29.0], "elements": "O O O O Si O O Si Si Si O O Si O O O O Si Si O O O O O Si Si O Si O O O O O Si Si Si O Si Si Si Si O O O O O O Si O O O O O O O O O O Si Si Si O O Si O O Si O O O Si O O O O O Hf O O Hf O O O O Hf O O O O O O O Hf O Hf O Hf O O Hf O O Hf Hf Hf Hf O Hf Hf O O Hf O O Hf O O O O O O Hf Hf O Hf O O O O O Hf Hf Hf O O Hf O Hf O O Hf O O O O O O O Ti Ga Ga O O Ga O Ga O Ga O O Ga O O Ti O", "tags": "101101000001100010010001011001010111111110001101100101011110111010010001211112222122122111112211122211121112211212122121211121121212222212211222111111111111111111111", "positions_angstrom": [[2.073, 5.81, 10.669], [8.428, 9.501, 7.585], [1.19, 2.626, 9.813], [10.3, 6.936, 12.893], [6.46, 1.243, 6.108], [6.191, 9.018, 12.001], [7.334, 5.438, 5.826], [0.918, 10.482, 6.623], [5.293, 10.36, 8.353], [8.407, 6.592, 6.284], [3.147, 2.494, 6.192], [8.814, 4.823, 12.86], [7.641, 8.49, 11.47], [2.041, 4.934, 6.162], [6.105, 4.55, 8.075], [6.341, 0.931, 7.701], [5.053, 10.277, 9.928], [0.314, 2.493, 8.435], [7.405, 8.448, 8.28], [1.958, 9.969, 10.137], [0.814, 1.424, 7.345], [8.409, 8.034, 5.453], [5.873, 8.886, 7.892], [4.583, 5.201, 10.335], [0.693, 5.272, 7.029], [5.162, 10.155, 11.537], [5.538, 1.157, 12.022], [3.574, 0.929, 6.237], [9.287, 2.164, 8.828], [5.385, 2.763, 9.863], [3.861, 0.274, 7.712], [5.443, 1.086, 16.132], [2.281, 0.068, 5.725], [0.642, 9.381, 9.4], [8.859, 8.71, 15.99], [9.282, 6.083, 11.989], [7.899, 6.917, 11.735], [0.793, 6.339, 9.86], [9.048, 1.142, 10.076], [7.766, 3.689, 13.255], [2.195, 10.214, 11.708], [7.872, 6.982, 7.776], [10.147, 10.115, 5.674], [5.003, 0.852, 5.439], [2.762, 1.041, 16.268], [0.424, 7.914, 9.992], [0.218, 3.897, 7.694], [6.351, 2.117, 11.003], [1.864, 1.25, 11.981], [9.927, 5.966, 6.258], [1.153, 6.205, 8.257], [3.704, 9.862, 12.174], [7.592, 0.254, 5.448], [1.361, 9.131, 12.614], [3.555, 4.084, 8.202], [7.466, 1.118, 10.337], [7.53, 9.181, 15.22], [7.078, 3.25, 11.862], [0.813, 2.345, 11.383], [6.264, 4.364, 6.444], [3.493, 5.718, 11.47], [9.848, 10.283, 9.726], [9.982, 5.638, 10.553], [4.898, 4.13, 9.116], [9.8, 1.721, 11.388], [6.743, 2.852, 5.994], [3.355, 4.049, 6.577], [0.747, 3.46, 12.519], [0.94, 9.397, 7.827], [4.732, 4.597, 5.888], [8.635, 9.6, 5.976], [7.586, 8.623, 9.856], [4.56, 9.556, 21.746], [8.839, 2.791, 18.889], [8.99, 4.053, 16.526], [6.175, 3.302, 17.566], [7.497, 3.042, 16.012], [7.329, 0.81, 23.506], [2.031, 9.554, 21.54], [0.789, 2.556, 23.128], [7.329, 7.812, 23.517], [5.879, 9.346, 17.639], [7.329, 4.305, 23.512], [4.886, 4.31, 23.554], [4.293, 0.719, 17.715], [4.886, 7.804, 23.557], [4.564, 2.558, 21.741], [8.306, 7.872, 19.84], [8.406, 0.54, 19.795], [5.999, 4.316, 19.823], [3.243, 4.407, 19.819], [8.698, 2.587, 14.099], [6.034, 2.557, 23.135], [9.808, 9.556, 21.749], [4.444, 4.477, 17.989], [10.16, 9.099, 15.066], [6.936, 2.556, 19.376], [4.887, 0.809, 23.557], [7.28, 6.065, 21.557], [6.033, 9.556, 23.138], [8.592, 5.518, 18.926], [3.141, 7.831, 19.908], [9.706, 0.914, 18.168], [0.784, 6.057, 23.131], [1.85, 2.543, 19.486], [1.789, 9.651, 19.357], [0.741, 10.148, 17.486], [3.446, 7.807, 22.026], [6.028, 6.058, 23.138], [0.677, 4.212, 19.715], [3.425, 2.607, 18.098], [8.693, 7.808, 22.039], [3.715, 7.174, 12.157], [7.279, 9.558, 21.553], [6.822, 6.13, 19.541], [4.563, 6.059, 21.738], [10.141, 4.31, 23.559], [0.598, 0.858, 19.718], [2.082, 7.81, 23.504], [5.867, 0.872, 19.192], [9.809, 6.06, 21.745], [1.804, 6.009, 19.397], [7.081, 9.535, 19.357], [3.146, 0.745, 19.841], [3.449, 4.308, 22.023], [5.776, 7.935, 19.794], [5.692, 6.176, 17.859], [2.036, 2.559, 21.54], [0.462, 5.812, 17.861], [2.082, 4.304, 23.497], [4.42, 7.817, 18.298], [3.451, 0.807, 22.023], [8.697, 4.309, 22.038], [10.142, 0.808, 23.557], [9.812, 2.56, 21.745], [0.788, 9.554, 23.13], [0.661, 7.892, 19.378], [8.699, 0.808, 22.035], [2.082, 0.805, 23.494], [8.942, 7.175, 16.412], [9.576, 7.214, 18.286], [2.033, 6.063, 21.544], [10.14, 7.805, 23.561], [7.284, 2.563, 21.551], [0.62, 1.062, 14.721], [0.7, 2.563, 17.666], [3.584, 4.158, 16.072], [6.691, 3.978, 14.421], [1.462, 10.289, 15.654], [0.056, 2.689, 14.06], [10.12, 8.707, 13.207], [2.379, 6.436, 14.533], [3.206, 6.187, 17.929], [9.93, 4.186, 18.118], [8.778, 9.34, 17.64], [2.729, 7.952, 13.501], [3.434, 4.642, 12.724], [2.177, 2.769, 16.404], [3.263, 9.454, 17.892], [8.786, 9.369, 12.192], [6.765, 10.413, 16.24], [8.123, 1.183, 16.76], [2.613, 9.126, 14.92], [2.736, 4.765, 14.422], [1.265, 3.711, 15.073]]}, "structure_after_r2SCAN": {"cell_angstrom": [10.5, 10.5, 29.0], "elements": "O O O O Si O O Si Si Si O O Si O O O O Si Si O O O O O Si Si O Si O O O O O Si Si Si O Si Si Si Si O O O O O O Si O O O O O O O O O O Si Si Si O O Si O O Si O O O Si O O O O O Hf O O Hf O O O O Hf O O O O O O O Hf O Hf O Hf O O Hf O O Hf Hf Hf Hf O Hf Hf O O Hf O O Hf O O O O O O Hf Hf O Hf O O O O O Hf Hf Hf O O Hf O Hf O O Hf O O O O O O O Ti Ga Ga O O Ga O Ga O Ga O O Ga O O Ti O", "tags": "101101000001100010010001011001010111111110001101100101011110111010010001211112222122122111112211122211121112211212122121211121121212222212211222111111111111111111111", "positions_angstrom": [[2.103, 5.834, 10.656], [8.428, 9.501, 7.585], [1.222, 2.614, 9.787], [10.383, 6.931, 12.823], [6.46, 1.243, 6.108], [6.25, 9.046, 12.013], [7.334, 5.438, 5.826], [0.918, 10.482, 6.623], [5.293, 10.36, 8.353], [8.407, 6.592, 6.284], [3.147, 2.494, 6.192], [8.907, 4.818, 12.809], [7.687, 8.501, 11.462], [2.041, 4.934, 6.162], [6.105, 4.55, 8.075], [6.341, 0.931, 7.701], [5.086, 10.299, 9.933], [0.314, 2.493, 8.435], [7.405, 8.448, 8.28], [2.006, 9.993, 10.099], [0.814, 1.424, 7.345], [8.409, 8.034, 5.453], [5.873, 8.886, 7.892], [4.632, 5.241, 10.29], [0.693, 5.272, 7.029], [5.227, 10.181, 11.534], [5.595, 1.182, 12.028], [3.574, 0.929, 6.237], [9.287, 2.164, 8.828], [5.367, 2.76, 9.867], [3.861, 0.274, 7.712], [5.68, 1.117, 15.955], [2.281, 0.068, 5.725], [0.672, 9.394, 9.397], [9.058, 8.701, 15.853], [9.335, 6.092, 11.942], [7.946, 6.932, 11.753], [0.821, 6.358, 9.846], [9.071, 1.138, 10.073], [7.848, 3.688, 13.154], [2.266, 10.236, 11.661], [7.872, 6.982, 7.776], [10.147, 10.115, 5.674], [5.003, 0.852, 5.439], [2.975, 1.039, 16.086], [0.468, 7.932, 10.01], [0.218, 3.897, 7.694], [6.38, 2.126, 10.968], [1.916, 1.261, 11.964], [9.927, 5.966, 6.258], [1.153, 6.205, 8.257], [3.763, 9.879, 12.153], [7.592, 0.254, 5.448], [1.446, 9.144, 12.565], [3.555, 4.084, 8.202], [7.489, 1.105, 10.329], [7.762, 9.183, 15.045], [7.14, 3.282, 11.77], [0.854, 2.342, 11.352], [6.264, 4.364, 6.444], [3.543, 5.753, 11.402], [9.875, 10.283, 9.729], [10.003, 5.645, 10.502], [4.898, 4.13, 9.116], [9.843, 1.72, 11.375], [6.743, 2.852, 5.994], [3.355, 4.049, 6.577], [0.816, 3.488, 12.455], [0.94, 9.397, 7.827], [4.732, 4.597, 5.888], [8.635, 9.6, 5.976], [7.603, 8.618, 9.854], [4.82, 9.562, 21.548], [9.085, 2.811, 18.733], [9.218, 4.008, 16.341], [6.382, 3.296, 17.424], [7.684, 3.025, 15.868], [7.589, 0.815, 23.308], [2.291, 9.56, 21.342], [1.049, 2.562, 22.93], [7.589, 7.818, 23.32], [6.149, 9.326, 17.432], [7.589, 4.311, 23.314], [5.146, 4.316, 23.356], [4.522, 0.741, 17.524], [5.146, 7.81, 23.359], [4.825, 2.564, 21.543], [8.563, 7.868, 19.655], [8.64, 0.563, 19.618], [6.287, 4.313, 19.678], [3.503, 4.415, 19.622], [8.781, 2.556, 13.969], [6.294, 2.563, 22.937], [10.068, 9.561, 21.551], [4.656, 4.48, 17.784], [10.375, 9.081, 14.963], [7.184, 2.541, 19.203], [5.147, 0.814, 23.359], [7.54, 6.071, 21.359], [6.293, 9.562, 22.94], [8.857, 5.516, 18.757], [3.407, 7.83, 19.713], [9.948, 0.932, 17.994], [1.044, 6.063, 22.933], [2.079, 2.542, 19.304], [2.045, 9.652, 19.175], [0.986, 10.133, 17.345], [3.706, 7.812, 21.828], [6.289, 6.063, 22.94], [0.935, 4.226, 19.523], [3.642, 2.604, 17.914], [8.953, 7.814, 21.841], [3.813, 7.208, 12.06], [7.539, 9.564, 21.355], [7.074, 6.118, 19.348], [4.823, 6.064, 21.54], [10.401, 4.316, 23.361], [0.835, 0.86, 19.55], [2.342, 7.816, 23.306], [6.106, 0.854, 19.002], [10.069, 6.066, 21.547], [2.059, 6.022, 19.199], [7.335, 9.538, 19.155], [3.391, 0.758, 19.649], [3.709, 4.314, 21.825], [6.038, 7.936, 19.592], [5.93, 6.15, 17.682], [2.296, 2.565, 21.342], [0.706, 5.817, 17.665], [2.342, 4.309, 23.299], [4.681, 7.82, 18.1], [3.711, 0.813, 21.825], [8.957, 4.314, 21.84], [10.402, 0.814, 23.359], [10.072, 2.566, 21.547], [1.048, 9.56, 22.932], [0.925, 7.893, 19.199], [8.959, 0.814, 21.837], [2.342, 0.81, 23.296], [9.101, 7.165, 16.281], [9.834, 7.211, 18.116], [2.293, 6.069, 21.346], [10.4, 7.811, 23.364], [7.544, 2.568, 21.353], [0.706, 1.115, 14.707], [0.917, 2.545, 17.499], [3.766, 4.155, 15.911], [6.798, 3.98, 14.34], [1.632, 10.3, 15.518], [0.144, 2.733, 14.005], [10.213, 8.701, 13.104], [2.482, 6.482, 14.449], [3.44, 6.206, 17.726], [10.165, 4.193, 17.924], [9.021, 9.349, 17.479], [2.856, 7.987, 13.401], [3.512, 4.664, 12.643], [2.368, 2.751, 16.218], [3.53, 9.467, 17.723], [8.849, 9.383, 12.156], [6.983, 10.418, 16.046], [8.318, 1.176, 16.641], [2.806, 9.14, 14.823], [2.841, 4.813, 14.324], [1.402, 3.73, 14.98]]}, "run_times": ["melt and quench of 2 cells with the learned potential PET-MAD, 64 runs (165 atoms): 2,139 to 5,651 s each on 4 vCPUs (AMD EPYC, Intel Xeon).", "r²SCAN relaxation, 128 runs (165 atoms): 107 to 778 s each on 16 vCPUs (AMD EPYC, Intel Xeon).", "HSE06 single point, 4 runs (165 atoms): 545 to 797 s each on 16 vCPUs (AMD EPYC)."]}